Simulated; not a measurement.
{"material": "amorphous SiO₂/largely crystalline HfO₂ with an oxide layer of Ca", "family": "dipole layers between amorphous silica and largely crystalline hafnia", "design": {"dopant": "Ca", "codopant": null, "share": 50}, "added_cations_1e14_per_cm2": {"Ca": 7.26}, "method": "Learned potentials made this structure. NEP89 quenched the two films, and PET-MAD relaxed them, and then, with every mass set to 25 u, melted the middle of the stack at 5000 K, held it at 3200 K for 4.5 ps, cooled it to 1400 K in 9 ps and then to 100 K, and relaxed it. r²SCAN at 500 eV (PAW, Γ point, dipole correction) then relaxed it for up to 12 steps, towards 0.12 eV/Å. Atoms tagged 0 stayed where the potentials put them, and those tagged 2 moved as one body. The undoped stacks' and crystalline oxides' values were calculated beforehand in the DFT code, with the same PAW files. A threshold shift is the vacuum step of a blank, which is the same stack with a layer of HfO₂, less this stack's.", "check_against_measurements": "This method missed its check: for six elements, differences between mean shifts were 0.32 V off, where 0.25 was allowed and predicting no change gives 0.44. That supports a large change's direction, and not its size. The other quantities are unchecked. No measured shift was compared for Ca.", "limits": "There is no silicon channel, gate metal or fixed charge, and the layer was put at the interface by hand. The potentials have no explicit long-range electrostatics. PET-MAD's energies favour large dipoles more than r²SCAN's do, so it probably exaggerates differences between layers. The slab's free faces can set its gap. The melt's height is fixed by an assumed volume for each oxide, which the added thickness mostly repeats.", "note": "This is one small glass. Its step scatters from glass to glass by 0.6 to 1.2 V, depending on the layer, so only the mean of many is a prediction. A state's shares are as the DFT code divides it among the atoms, and another division would give other shares.", "zero_of_the_shifts": "The blank only adds HfO₂ to HfO₂, which should shift nothing, yet its vacuum step lies 0.26 ± 0.05 V from that of the stack with no layer, for an unknown cause. So the zero of these shifts is unsure by about that much, and those from the blank were mostly more negative than the measured ones.", "threshold_shift_of_all_cells_V": {"mean": -0.842, "standard_error": 0.079, "cells": 128, "mean_from_the_stack_with_no_layer": -0.578}, "r2SCAN": {"vacuum_step_hafnia_less_silica_eV": 0.351, "slab_gap_eV": 3.638, "highest_filled_state_shares": {"O": 0.95, "Si": 0.0, "Hf": 0.05, "Ca": 0.0}, "lowest_empty_state_shares": {"O": 0.7, "Si": 0.24, "Hf": 0.01, "Ca": 0.05}, "threshold_shift_V": -2.176, "largest_force_left_eV_per_angstrom": 0.102, "dopants": {"Ca": {"effective_coordination_number": 4.63, "oxygen_bond_angstrom": 2.297, "share_of_its_oxygens_on_Si": 0.3, "share_of_its_oxygens_on_Hf": 0.73}}, "Si_O_Si_bridges": 44, "oxygens_on_one_Si": 8, "O_O_bonds": 0}, "structure_from_the_learned_potentials": {"cell_angstrom": [10.5, 10.5, 29.0], "elements": "O Si O O O O O O Si Si O O O Si O O O Si O O Si O O O Si Si O Si Si Si Si O O O O O O Si Si O Si O Si O O O O O Si Si O O O Si O O O Si O O Si O Si O O Si Si O O O O O Hf O O O Hf O O O O O O O O O Hf O Hf O O O O O O O Hf O O O O O Hf O Hf O O O Hf O Hf Hf Hf O O O Hf O Hf Hf O O O Hf Hf O Hf O Hf O O Hf O O O Hf O Hf Hf Hf O Hf O O O Ca Ca Ca O O Ca Ca O O O O O Ca Ca Ca", "tags": "1100001100011111010100011011000110001000100101011100010010010101011010002121112222112222121221221112211112122222121211112112212221221111121221111111111111111111", "positions_angstrom": [[0.448, 4.613, 11.649], [0.823, 1.089, 9.564], [7.84, 9.416, 5.899], [8.157, 5.403, 7.688], [1.144, 0.239, 6.146], [3.814, 4.537, 5.886], [7.105, 8.757, 10.495], [6.848, 0.89, 9.933], [5.002, 1.686, 6.421], [2.759, 5.348, 6.849], [5.724, 2.92, 5.675], [7.507, 3.821, 14.957], [4.743, 9.792, 10.29], [4.647, 9.342, 11.842], [8.395, 4.665, 12.529], [5.884, 5.592, 12.881], [7.448, 3.324, 9.197], [9.491, 5.307, 11.572], [1.737, 1.59, 8.268], [3.351, 9.969, 12.499], [8.158, 5.497, 6.06], [0.932, 2.723, 5.948], [3.029, 6.828, 6.267], [9.131, 5.187, 9.996], [10.049, 8.326, 11.861], [9.995, 9.21, 8.951], [9.946, 8.395, 10.283], [0.66, 3.059, 12.151], [6.322, 9.556, 6.465], [4.019, 7.942, 6.883], [8.679, 4.283, 8.738], [4.931, 5.668, 10.337], [9.659, 6.817, 12.195], [1.177, 5.092, 6.748], [6.14, 9.698, 8.083], [0.122, 8.522, 5.903], [1.162, 0.674, 13.123], [4.744, 5.787, 8.745], [5.435, 4.437, 6.13], [9.903, 0.354, 9.001], [4.737, 6.118, 11.958], [5.652, 0.36, 5.804], [0.051, 3.935, 6.525], [3.312, 5.428, 12.366], [9.838, 3.474, 7.92], [5.069, 2.839, 10.385], [8.956, 8.503, 7.939], [1.617, 0.027, 10.53], [1.793, 10.136, 12.116], [6.162, 2.306, 9.378], [4.578, 7.365, 8.319], [5.369, 8.294, 6.051], [9.338, 4.465, 5.572], [7.298, 8.856, 12.116], [8.583, 6.984, 5.66], [2.973, 9.179, 6.792], [0.682, 2.345, 10.618], [1.333, 9.26, 6.749], [5.412, 1.902, 7.966], [10.089, 2.688, 13.245], [9.041, 8.372, 6.317], [6.065, 9.881, 12.556], [1.845, 1.586, 6.648], [8.86, 9.404, 12.34], [5.596, 4.886, 7.692], [2.695, 4.526, 13.711], [6.235, 9.915, 9.655], [3.397, 1.702, 6.238], [1.02, 8.709, 12.359], [3.217, 5.222, 8.431], [0.969, 8.95, 8.306], [6.674, 5.241, 5.431], [6.434, 7.751, 23.143], [1.88, 10.085, 15.96], [10.391, 6.012, 23.516], [9.216, 6.044, 19.916], [7.473, 5.739, 14.184], [6.437, 9.779, 19.322], [2.333, 9.509, 23.563], [5.138, 9.5, 23.512], [2.651, 4.253, 21.739], [10.432, 4.264, 21.553], [6.246, 2.247, 18.927], [7.001, 7.403, 18.579], [2.333, 6.003, 23.557], [7.907, 0.754, 21.752], [6.433, 0.752, 23.139], [7.579, 9.505, 23.569], [5.203, 4.02, 19.33], [10.438, 0.755, 21.556], [4.161, 7.976, 17.741], [10.383, 2.516, 23.507], [2.657, 0.754, 21.748], [3.912, 9.466, 19.919], [5.188, 7.745, 21.554], [7.91, 7.758, 21.758], [8.198, 9.413, 14.76], [3.92, 2.472, 19.962], [8.681, 0.788, 14.599], [5.18, 4.25, 21.546], [2.327, 2.508, 23.558], [1.468, 10.417, 18.854], [8.064, 9.288, 18.28], [9.456, 9.372, 19.892], [10.379, 4.271, 19.414], [10.44, 7.77, 21.563], [9.074, 6.187, 15.377], [7.904, 4.26, 21.746], [3.771, 6.002, 22.029], [7.574, 2.505, 23.558], [9.022, 6.008, 22.042], [1.183, 4.257, 23.136], [5.252, 7.917, 19.391], [5.186, 0.747, 21.551], [9.063, 0.58, 17.949], [5.136, 5.996, 23.508], [2.737, 9.491, 17.668], [1.493, 5.268, 14.502], [0.092, 7.497, 19.386], [7.958, 6.072, 17.342], [5.132, 2.503, 23.505], [9.372, 7.663, 17.739], [1.473, 7.819, 17.852], [1.189, 7.758, 23.146], [1.184, 0.757, 23.141], [4.409, 6.021, 19.813], [3.773, 9.504, 22.035], [7.579, 6.001, 23.567], [9.017, 2.509, 22.033], [9.452, 4.523, 17.588], [10.389, 9.516, 23.527], [3.768, 2.504, 22.028], [3.97, 4.089, 17.77], [0.968, 2.65, 18.957], [7.327, 7.863, 13.397], [0.41, 0.585, 14.984], [6.526, 6.191, 15.88], [6.429, 4.252, 23.134], [10.409, 0.919, 19.412], [9.026, 9.508, 22.047], [2.658, 7.756, 21.751], [5.002, 0.779, 19.4], [4.014, 0.608, 17.685], [9.122, 2.598, 19.931], [2.198, 3.217, 12.693], [10.147, 4.051, 15.259], [2.511, 2.302, 17.418], [0.47, 7.33, 15.827], [4.627, 7.737, 11.954], [7.324, 9.321, 16.432], [5.438, 4.215, 16.052], [2.955, 6.079, 18.061], [1.224, 5.761, 19.409], [0.695, 2.214, 15.976], [10.054, 9.111, 15.038], [3.844, 3.986, 14.633], [6.74, 4.626, 18.106], [3.167, 3.755, 10.593], [7.89, 2.489, 13.256], [8.06, 2.635, 17.806]]}, "structure_after_r2SCAN": {"cell_angstrom": [10.5, 10.5, 29.0], "elements": "O Si O O O O O O Si Si O O O Si O O O Si O O Si O O O Si Si O Si Si Si Si O O O O O O Si Si O Si O Si O O O O O Si Si O O O Si O O O Si O O Si O Si O O Si Si O O O O O Hf O O O Hf O O O O O O O O O Hf O Hf O O O O O O O Hf O O O O O Hf O Hf O O O Hf O Hf Hf Hf O O O Hf O Hf Hf O O O Hf Hf O Hf O Hf O O Hf O O O Hf O Hf Hf Hf O Hf O O O Ca Ca Ca O O Ca Ca O O O O O Ca Ca Ca", "tags": "1100001100011111010100011011000110001000100101011100010010010101011010002121112222112222121221221112211112122222121211112112212221221111121221111111111111111111", "positions_angstrom": [[0.409, 4.645, 11.632], [0.805, 1.094, 9.562], [7.84, 9.416, 5.899], [8.157, 5.403, 7.688], [1.144, 0.239, 6.146], [3.814, 4.537, 5.886], [7.044, 8.699, 10.419], [6.838, 0.876, 9.932], [5.002, 1.686, 6.421], [2.759, 5.348, 6.849], [5.724, 2.92, 5.675], [7.37, 3.652, 14.75], [4.711, 9.805, 10.292], [4.589, 9.31, 11.836], [8.288, 4.61, 12.352], [5.778, 5.55, 12.874], [7.448, 3.324, 9.197], [9.444, 5.308, 11.527], [1.737, 1.59, 8.268], [3.308, 9.974, 12.5], [8.158, 5.497, 6.06], [0.932, 2.723, 5.948], [3.029, 6.828, 6.267], [9.163, 5.23, 9.933], [10.002, 8.31, 11.852], [9.995, 9.21, 8.951], [9.96, 8.37, 10.264], [0.573, 3.069, 12.046], [6.322, 9.556, 6.465], [4.019, 7.942, 6.883], [8.679, 4.283, 8.738], [4.923, 5.655, 10.324], [9.592, 6.803, 12.175], [1.177, 5.092, 6.748], [6.14, 9.698, 8.083], [0.122, 8.522, 5.903], [1.026, 0.559, 13.201], [4.744, 5.787, 8.745], [5.435, 4.437, 6.13], [9.903, 0.354, 9.001], [4.658, 6.084, 11.943], [5.652, 0.36, 5.804], [0.051, 3.935, 6.525], [3.228, 5.365, 12.284], [9.838, 3.474, 7.92], [5.072, 2.83, 10.373], [8.956, 8.503, 7.939], [1.574, 0.067, 10.579], [1.731, 10.113, 12.161], [6.168, 2.299, 9.378], [4.578, 7.365, 8.319], [5.369, 8.294, 6.051], [9.338, 4.465, 5.572], [7.266, 8.764, 12.031], [8.583, 6.984, 5.66], [2.973, 9.179, 6.792], [0.602, 2.399, 10.505], [1.333, 9.26, 6.749], [5.412, 1.902, 7.966], [9.971, 2.635, 13.068], [9.041, 8.372, 6.317], [6.047, 9.804, 12.53], [1.845, 1.586, 6.648], [8.789, 9.385, 12.241], [5.596, 4.886, 7.692], [2.66, 4.388, 13.604], [6.2, 9.909, 9.654], [3.397, 1.702, 6.238], [0.987, 8.656, 12.34], [3.217, 5.222, 8.431], [0.969, 8.95, 8.306], [6.674, 5.241, 5.431], [6.228, 7.334, 22.874], [1.594, 9.518, 15.772], [10.184, 5.596, 23.247], [8.988, 5.639, 19.585], [7.449, 5.588, 14.098], [6.282, 9.366, 19.169], [2.126, 9.092, 23.295], [4.931, 9.083, 23.244], [2.445, 3.837, 21.471], [10.225, 3.848, 21.284], [6.073, 1.834, 18.615], [6.862, 7.052, 18.368], [2.127, 5.586, 23.288], [7.701, 0.338, 21.483], [6.227, 0.335, 22.871], [7.373, 9.088, 23.3], [5.05, 3.617, 19.084], [10.232, 0.339, 21.287], [4.004, 7.529, 17.477], [10.177, 2.099, 23.238], [2.451, 0.337, 21.479], [3.715, 9.042, 19.619], [4.982, 7.329, 21.286], [7.703, 7.342, 21.49], [7.817, 9.426, 14.662], [3.748, 2.05, 19.666], [8.492, 0.75, 14.55], [4.974, 3.834, 21.278], [2.121, 2.091, 23.289], [1.351, 10.095, 18.605], [7.884, 8.921, 18.067], [9.279, 9.005, 19.646], [10.2, 3.837, 19.183], [10.233, 7.353, 21.295], [9.079, 5.842, 15.247], [7.697, 3.843, 21.478], [3.565, 5.586, 21.761], [7.368, 2.088, 23.289], [8.815, 5.592, 21.774], [0.977, 3.84, 22.867], [5.083, 7.494, 19.139], [4.98, 0.33, 21.283], [9.001, 0.165, 17.625], [4.93, 5.579, 23.239], [2.613, 9.071, 17.489], [1.483, 5.074, 14.459], [-0.095, 7.094, 19.162], [7.906, 5.683, 17.244], [4.926, 2.087, 23.236], [9.215, 7.359, 17.504], [1.313, 7.444, 17.707], [0.983, 7.342, 22.877], [0.978, 0.341, 22.872], [4.223, 5.606, 19.553], [3.566, 9.087, 21.766], [7.373, 5.585, 23.298], [8.811, 2.092, 21.764], [9.313, 4.067, 17.354], [10.183, 9.1, 23.258], [3.561, 2.088, 21.76], [3.842, 3.727, 17.519], [0.828, 2.259, 18.822], [7.258, 7.745, 13.271], [0.199, 0.256, 15.011], [6.506, 5.999, 15.785], [6.223, 3.836, 22.866], [10.253, 0.519, 19.17], [8.819, 9.092, 21.778], [2.452, 7.34, 21.482], [4.869, 0.362, 19.14], [3.888, 0.169, 17.408], [8.921, 2.17, 19.645], [2.122, 3.124, 12.554], [10.137, 3.778, 15.171], [2.444, 1.919, 17.387], [0.338, 7.232, 15.624], [4.507, 7.708, 11.912], [6.956, 9.25, 16.318], [5.351, 4.051, 15.857], [2.743, 5.664, 17.818], [1.02, 5.352, 19.181], [0.636, 1.881, 15.916], [9.618, 8.896, 14.923], [3.849, 3.752, 14.389], [6.603, 4.254, 17.912], [3.148, 3.722, 10.551], [7.783, 2.382, 13.061], [7.894, 2.196, 17.485]]}, "run_times": ["melt and quench of 2 cells with the learned potential PET-MAD, 64 runs (160 atoms): 2,224 to 5,007 s each on 4 vCPUs (AMD EPYC, Intel Xeon).", "r²SCAN relaxation, 128 runs (160 atoms): 94 to 841 s each on 16 vCPUs (AMD EPYC, Intel Xeon).", "HSE06 single point, 4 runs (160 atoms): 440 to 697 s each on 16 vCPUs (AMD EPYC, Intel Xeon)."]}